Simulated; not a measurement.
{"formula": "PbVO3Cl", "space_group": "Pnma", "property": "effective masses", "method": {"name": "r²SCAN+rVV10 without spin–orbit coupling or phonons, as the bare bands' conductivity masses, averaged over each edge's carriers at 300 K", "program": "The DFT code and BoltzTraP2 26.3.1"}, "notes": ["The layers lie in the bc plane.", "A carrier's mass is the harmonic mean over directions.", "The distance to the next band is the least at one k-point, among the states within 0.1 eV of the edge.", "Spin–orbit coupling on its heavy atoms can change the masses markedly.", "Values are capped at 50 mₑ. A heavier mass is only rough, and the interpolation's noise can make it far too light.", "Coordinates of k are in the reciprocal axes of the conventional cell.", "The remaining notes are on the crystal's structure and ground state.", "In our tests on thirteen oxides of pentavalent V, the gap in r²SCAN was from 13% narrower than the measured one to 30% wider, and more often wider."], "caution": "Some of these results are doubtful; see the notes after them.", "structure": {"cell": {"a": 10.026, "b": 5.247, "c": 7.093}, "sites": [["Pb", "4c", 0.1743, 0.25, 0.1051], ["V", "4c", 0.0287, 0.25, 0.5684], ["O", "4c", 0.1404, 0.25, 0.7313], ["O", "8d", 0.0894, 0.0061, 0.3875], ["Cl", "4c", 0.3951, 0.25, 0.4461]], "relaxed_in": "r²SCAN+rVV10", "starting_structure": "a measured one from the Crystallography Open Database"}, "values": {"electron_mass_mₑ": 3.9, "electron_masses_by_direction_mₑ": {"along b": 2.0, "along c": 3.8, "along a": "over 50"}, "electron_mass_within_layers_mₑ": 2.6, "electron_density_of_states_mass_mₑ": 7.3, "effective_density_of_conduction_states_at_300_K_per_cm3": 5e+20, "conduction_bottom_at": "zone-boundary point k = (0.5, 0, 0.5)", "distance_to_the_next_conduction_band_eV": 0.0, "hole_mass_mₑ": 2.9, "hole_masses_by_direction_mₑ": {"along c": 2.3, "along a": 3.3, "along b": 3.5}, "hole_mass_within_layers_mₑ": 2.8, "hole_density_of_states_mass_mₑ": 5.9, "effective_density_of_valence_states_at_300_K_per_cm3": 3.6e+20, "valence_top_at": "near k = (0.13, 0, 0)", "distance_to_the_next_valence_band_eV": 0.0}, "ground_state": {"method": "r²SCAN+rVV10", "program": "dft", "energy_above_hull_meV_per_atom": 0, "magnetic_order": "none"}, "notes_on_the_results": {"notes": ["Electrons, whose edge lies at the zone-boundary point k = (0.5, 0, 0.5): 2.04 mₑ along b, 3.79 along c and 150 along a, with a harmonic mean of 3.94. Within the layers the mass runs from 2.04 mₑ along b to 3.79 along c, with a harmonic mean of 2.65. Their density-of-states mass, with all bands and valleys, is 7.33 mₑ. Two bands meet at the edge."], "on_the_method": {"known_error": "We have no test on bands as narrow as its electrons', whose masses depend strongly on the functional, and whose real carriers often hop as small polarons, while in our tests the holes' masses of nine semiconductors were 13% off HSE06's."}}, "run_times": {"this_property": ["r²SCAN+rVV10 single point with band energies, 6 runs (24 atoms, 36 k-points): from 11 s (bands at 36 k-points) to 35 s (bands at 320 k-points) on 16 vCPUs (AMD EPYC), summing to 2.3 min.", "r²SCAN+rVV10 single point with band energies (24 atoms, 36 k-points, bands at 2 k-points): 17 s on 4 vCPUs (AMD EPYC).", "BoltzTraP2, band interpolation and Boltzmann transport (24 atoms, 9 bands, 489 irreducible k-points): 17 s on 4 vCPUs (Intel Xeon).", "Together these used 40 vCPU-minutes."]}}